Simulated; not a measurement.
{"formula": "TiCr2", "space_group": "P6_3/mmc", "property": "relaxed structure and ground state", "method": {"name": "r²SCAN", "program": "VASP 6.6.1", "in_general": "The crystal is relaxed with density functional theory in VASP, a plane-wave PAW code, using r²SCAN, a meta-GGA functional, with spin. DFT starts from a learned potential's guess (PET-MAD or PET-OMat) where that lies near the starting structure, and from the starting structure too where the guess goes far. A few collinear magnetic orders are tried wherever a moment survives, and the relaxation keeps the starting symmetry unless such an order lowers it. All this is at 0 K, for perfectly ordered crystals, without zero-point energy, spin–orbit coupling, a Hubbard U or long-range dispersion forces. VASP gives the energies, forces and stresses, and our own optimiser moves the atoms and the cell, with the stress corrected for the finite cutoff.", "caveats": ["r²SCAN puts the magnetic metals Cr, Fe and Co too low in energy beside many of their compounds, so one that has been made can seem unstable, most of all where that element is among its competing phases. In our tests, the formation energies of CoSb, Co₂P, Zr₂Co, HfCo₂, FeGe, FeSi and Cr₃Si lay about 0.1 to 0.2 eV per atom above measured ones, but those of Pt's alloys with Cr or Fe (CrPt₃, FePt, FePt₃ and Fe₃Pt) lay about as far below."]}, "notes": ["r²SCAN puts the magnetic metals Cr, Fe and Co too low in energy beside many of their compounds, so one that has been made can seem unstable, most of all where that element is among its competing phases. In our tests, the formation energies of CoSb, Co₂P, Zr₂Co, HfCo₂, FeGe, FeSi and Cr₃Si lay about 0.1 to 0.2 eV per atom above measured ones, but those of Pt's alloys with Cr or Fe (CrPt₃, FePt, FePt₃ and Fe₃Pt) lay about as far below."], "structure": {"cell": {"a": 4.853, "c": 7.801}, "sites": [["Ti", "4f", "1/3", "2/3", 0.0604], ["Cr", "2a", 0, 0, 0], ["Cr", "6h", 0.8302, 0.6604, 0.25]], "relaxed_in": "r²SCAN", "starting_structure": "a measured one from the Crystallography Open Database", "before_relaxation": {"space_group": "P6_3/mmc", "cell": {"a": 4.932, "c": 8.005}, "sites": [["Ti", "4f", "1/3", "2/3", 0.0625], ["Cr", "2a", 0, 0, 0], ["Cr", "6h", 0.833, 0.666, 0.25]]}}, "values": {"volume_Å3_per_atom": 13.26, "density_g_per_cm3": 6.34, "formation_energy_eV_per_atom": 0.101, "cohesive_energy_eV_per_atom": 3.77, "band_gap_eV": 0.0, "magnetic_order": "none"}, "measured": ["Measured at an unlisted temperature: a = 4.932 Å and c = 8.005 Å (Dopovidi Akademii Nauk Ukrains'koi RSR, Seriya A: Fiziko-Tekhnichni ta Matematichni Nauki, page 837, 1970; COD 1525361). The relaxed volume is 5.7% smaller. In the measured cell, the relaxed fractional coordinates put every atom within 0.03 Å of its measured place."], "notes_on_the_results": {"notes": ["Relaxed TiCr₂: space group P6_3/mmc, 12 atoms in the primitive cell, 13.26 Å³ per atom, 6.34 g/cm³", "Neighbours: Ti has 12 Cr (3 at 2.78 and 9 at 2.84 Å) and 4 Ti at 2.96 Å. Cr1 has 6 Cr at 2.42 Å and 6 Ti at 2.84 Å [icosahedron]. Cr2 has 6 Cr (2 at 2.38, 2 at 2.42 and 2 at 2.47 Å) and 6 Ti (2 at 2.78 and 4 at 2.84 Å) [icosahedron].", "Formation energy: 0.101 eV per atom, from ω-Ti (space group P6/mmm, lower in r²SCAN than its usual form) and antiferromagnetic bcc Cr (space group Im-3m).", "Magnetism: no moments.", "No state is clearly lower than this one, of those found from 29 collinear starts (three more did not converge). On the structure relaxed from parallel spins, rougher runs with fewer k-points give the states these energies in meV per Cr, by the share of pairs that are opposed: no moments, 0; all of Cr2–Cr2 at 2.38 Å (0.2 μB on only half of the Cr), +0.4; parallel (0.3 μB on only 1/4 of the Cr), +0.5. With each relaxed and with the full k-points, the best magnetic state is antiferromagnetic, with moments of up to 2.1 μB, and lies 140 meV per Cr higher. The list leaves out further states, from +0.7 up.", "Band gap (r²SCAN): none, so it is a metal. The density of states at the Fermi level, averaged over about 0.1 eV, is 0.54 per eV per atom."]}, "run_times": {"this_calculation": ["VASP, r²SCAN single point, 17 runs (12 atoms): from 8.2 min (48 k-points, spin-polarised, light settings) to 2.4 h (196 k-points, spin-polarised, light settings) on 4 vCPUs, summing to 17 h.", "VASP, r²SCAN single point, 37 runs (spin-polarised): from 12 min (12 atoms, 196 k-points, light settings) to 5.4 h (24 atoms, 96 k-points, light settings) on 16 vCPUs, summing to 77 h.", "The learned potential PET-OMat, finite-difference Hessian to precondition DFT's relaxation, 13 runs: from 8 s to 15 s (both of those: 12 atoms) on 4 vCPUs, summing to 2.5 min.", "VASP, r²SCAN relaxation, 7 runs (12 atoms): from 6.2 min (144 k-points, 2 steps) to 4.0 h (320 k-points, spin-polarised, 3 steps) on 16 vCPUs, summing to 11 h.", "VASP, r²SCAN relaxation, 4 runs (12 atoms, 320 k-points, spin-polarised): from 85 min (2 steps) to 2.6 h (10 steps) on 32 vCPUs, summing to 7.6 h.", "VASP, r²SCAN single point, with its SCF unconverged, 9 runs (spin-polarised): from 85 min (12 atoms, 196 k-points, light settings) to 4.7 h (24 atoms, 96 k-points, light settings) on 16 vCPUs (AMD EPYC), summing to 23 h.", "VASP, check of an input that wasn't run, unfinished, 6 runs: 1 to 3 s each on 16 vCPUs, summing to 12 s.", "VASP, r²SCAN relaxation, unfinished (24 atoms, 60 k-points, spin-polarised): 6.0 h on 16 vCPUs (AMD EPYC).", "VASP, r²SCAN single point, unfinished, 2 runs (24 atoms, 160 k-points, spin-polarised): 6.0 h each on 16 vCPUs.", "VASP, r²SCAN relaxation, with its SCF unconverged, 2 runs (12 atoms, 320 k-points, spin-polarised): 2.5 h each on 16 vCPUs (Intel Xeon).", "VASP, r²SCAN single point with band energies (12 atoms, 320 k-points, bands at 88 k-points): 6.2 min on 16 vCPUs (Intel Xeon).", "Together these used 2470 vCPU-hours."]}}